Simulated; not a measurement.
{"formula": "Cs4LaAc3S8", "space_group": "R-3m", "property": "spin–orbit splittings at the band edges", "method": {"name": "r²SCAN with spin–orbit coupling", "program": "dft", "known_error": "In our tests on 11 semiconductors with no atom heavier than tellurium, r²SCAN's split-off energies were typically 5% under the measured ones (in Carrier and Wei, arXiv:cond-mat/0403409), while its gaps are usually too narrow, and its spin splittings have had only one test against measurement (Sakano et al., arXiv:1205.3005)."}, "notes": ["The bands, and so the gap, were made self-consistent with spin–orbit coupling, with no atom moved.", "The crystal has an inversion, which with time reversal keeps every level twofold, so no band's spins are split.", "The remaining notes are on the crystal's structure and ground state.", "The gap in r²SCAN+rVV10 is typically 20 to 30% too narrow, by our tests."], "structure": {"cell": {"a": 8.835, "c": 24.16}, "sites": [["Cs", "3a", 0, 0, 0], ["Cs", "9e", 0.5, 0, 0], ["La", "3b", 0, 0, 0.5], ["Ac", "9d", 0.5, 0, 0.5], ["S", "6c", 0, 0, 0.232], ["S", "18h", 0.1633, 0.8367, 0.5642]], "relaxed_in": "r²SCAN+rVV10", "starting_structure": "a calculated one from the Alexandria database"}, "values": {"r²SCAN_gap_without_the_coupling_eV": 2.95, "r²SCAN_gap_with_the_coupling_eV": 2.88, "valence_top_at": "Γ", "conduction_bottom_at": "Γ", "valence_spin_splitting_meV": 0, "valence_spin_splitting_coefficient_α_eV_Å": 0, "conduction_spin_splitting_meV": 0, "conduction_spin_splitting_coefficient_α_eV_Å": 0}, "ground_state": {"method": "r²SCAN+rVV10", "program": "dft", "energy_above_hull_meV_per_atom": 3, "magnetic_order": "none"}, "notes_on_the_results": {"notes": ["Without the coupling, the conduction edge at Γ has three levels within 9.5 meV. With it, the second pair of levels there lies 14 meV higher than the first, and the third 20 meV higher. The closest fit to one threefold level has a split-off energy of 15 meV. That doesn't count as a value, since they may be unrelated f levels of Ac or La.", "Without the coupling, the valence edge isn't a threefold level that lies clear of the other bands, so it gets no split-off energy."]}, "run_times": {"this_property": ["r²SCAN single point, 2 runs (16 atoms): 18 s (25 k-points) and 36 s (108 k-points) on 4 vCPUs (Intel Xeon).", "r²SCAN single point with band energies (16 atoms, 25 k-points, bands at 28 k-points): 11 s on 16 vCPUs (AMD EPYC).", "r²SCAN single point with band energies, 2 runs (16 atoms, 25 k-points): 32 s (bands at 15 k-points) and 35 s (bands at 16 k-points) on 4 vCPUs (Intel Xeon).", "r²SCAN+SOC single point with band energies (16 atoms, 25 k-points, with a search for the band edges over many further k-points): 7.8 min on 16 vCPUs (Intel Xeon).", "Together these used 2.3 vCPU-hours."]}}